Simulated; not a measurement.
{"formula": "LaGdCu2O2Te2", "space_group": "P4mm", "property": "orbital make-up of the electronic states", "method": {"name": "r²SCAN, with Löwdin's projections of the states", "program": "our DFT code", "known_error": "In our tests on 61 crystals, our DFT code and VASP agreed within 0.05 eV on a centre and 1 point on a share nine times in ten, but another choice of orbitals often changes a share by 10 to 60% of itself, and typically moves a centre by 0.1 eV, or by 0.3 for an early metal's d and 0.7 for a metal's p."}, "notes": ["Our DFT code projects the states on free atoms' orbitals, made orthogonal by Löwdin's method, and our own script averages over energy, so counts and shares are approximate.", "A shell's centre is the mean energy of the middle 80% of its filled states, over all its element's atoms, and its marks are the means around their 10% and 90% points. Its count includes its share of the bonds, so a formally empty shell has one too.", "What a shell has below the lowest energy that is counted, as in the 2s bands of N, O and F, is left out, so its count can be short.", "r²SCAN puts Gd's filled 4f states about 3 eV too high, and its empty ones too low.", "Energies are from the valence-band top, and states are counted down to −12 eV, or −17 for Te 5s. A shell may have gaps between its marks, so its centre is a mean and needn't be a level. Weight in a distant band can pull a mark far out, and the centre too.", "The shares of the highest filled and the lowest empty state are means over any states that are degenerate with them. Those within 0.3 eV can differ, since a flatter band nearby can outweigh that state.", "The rest of the states lies in shells that aren't named, such as most elements' outer s, or in no orbital, as between the atoms. Most metals' empty p shells aren't projected on, so their neighbours' counts and shares take in part of that weight.", "The d shells of La and Gd are wide enough to take in part of the neighbours' states, so their weight in the filled states can be too high.", "The f shell of La is empty in the free atom, so its count is mixed in from other states, and its weight in the filled states depends much on the projection.", "These states are calculated without spin–orbit coupling, which would split Gd 4f and Te 5p.", "The remaining notes are on the crystal's structure and ground state.", "The gap in r²SCAN is typically 20 to 30% too narrow, by our tests.", "With spin–orbit coupling a gap in r²SCAN is usually too narrow, so it needn't be nearer the real one than the gap without.", "r²SCAN can choose the wrong magnetic order, or give one to a crystal that really has none."], "values": {"filled_shells": {"La 5d": {"electrons_per_atom": 1.4, "centre_eV": -4.51, "lower_mark_eV": -6.7, "upper_mark_eV": -1.9}, "La 4f": {"electrons_per_atom": 0.2, "centre_eV": -3.43, "lower_mark_eV": -5.1, "upper_mark_eV": -0.9}, "Gd 5d": {"electrons_per_atom": 1.4, "centre_eV": -4.52, "lower_mark_eV": -6.7, "upper_mark_eV": -2.1}, "Gd 4f": {"electrons_per_atom": 7.1, "centre_eV": -5.39, "lower_mark_eV": -5.6, "upper_mark_eV": -4.8}, "Cu 3d": {"electrons_per_atom": 9.9, "centre_eV": -2.49, "lower_mark_eV": -3.8, "upper_mark_eV": -1.3}, "O 2p": {"electrons_per_atom": 4.8, "centre_eV": -4.32, "lower_mark_eV": -5.4, "upper_mark_eV": -3.3}, "Te 5s": {"electrons_per_atom": 1.7, "centre_eV": -11.86, "lower_mark_eV": -12.4, "upper_mark_eV": -9.0}, "Te 5p": {"electrons_per_atom": 4.8, "centre_eV": -3.39, "lower_mark_eV": -5.5, "upper_mark_eV": -0.8}}, "shares_within_0.3_eV_of_the_valence_band_top_percent": {"Te 5p": 57, "Cu 3d": 31, "Gd 5d": 3, "La 5d": 3, "O 2p": 2, "La 4f": 1, "Gd 4f": 1, "the rest": 2}, "shares_within_0.3_eV_of_the_conduction_band_bottom_percent": {"Gd 4f": 87, "Gd 5d": 4, "La 5d": 2, "La 4f": 1, "the rest": 4}, "shares_of_the_highest_filled_state_percent": {"Te 5p": 60, "Cu 3d": 29, "O 2p": 4, "Gd 5d": 3, "La 5d": 2, "La 4f": 1, "the rest": 1}, "shares_of_the_lowest_empty_state_percent": {"Gd 5d": 34, "Gd 4f": 31, "La 5d": 6, "O 2p": 4, "Cu 3d": 3, "Te 5s": 3, "Te 5p": 1, "the rest": 18}}, "structure": {"cell": {"a": 4.099, "c": 9.388}, "sites": [["La", "1a", 0, 0, 0], ["Gd", "1b", 0.5, 0.5, 0.2443], ["Cu", "2c", 0.5, 0, 0.6214], ["O", "2c", 0.5, 0, 0.1308], ["Te", "1a", 0, 0, 0.4431], ["Te", "1b", 0.5, 0.5, 0.7991]], "relaxed_in": "r²SCAN", "starting_structure": "a calculated one from the Open Quantum Materials Database"}, "ground_state": {"method": "r²SCAN", "program": "our DFT code", "energy_above_hull_meV_per_atom": 29, "magnetic_order": "antiferromagnetic"}, "run_times": {"this_property": ["Our DFT code, r²SCAN single point with density of states (16 atoms, 75 k-points, 600-point k-mesh for the density of states, spin-polarised): 2.7 min on 16 vCPUs (Intel Xeon)."]}}